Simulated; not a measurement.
{"formula": "InO(OH)", "space_group": "Pmn2_1", "property": "Raman spectrum", "method": {"name": "harmonic modes at Γ, from force constants, Born charges and Raman tensors by perturbation theory in r²SCAN, with Placzek's formula for a powder's areas at 532 nm and 300 K, off resonance", "program": "The DFT code, with our own scripts for the modes, their symmetries and their areas", "known_error": "In our tests on 40 insulators, half of 110 measured Raman lines were met within 1.4%, and nine in ten within 7%; the line of largest area was the one that is measured strongest in 8 of 10 crystals (whose spectra we took from memory), and no efficiency was set against a measured one."}, "notes": ["Strongest means of largest area. Widths aren't calculated, and a narrow line may stand taller.", "Only a few kinds of bond are examined in naming a mode's motion, so it may also stretch others.", "Stability away from Γ wasn't calculated.", "The remaining notes are on the crystal's structure and ground state.", "The gap in r²SCAN is typically 20 to 30% too narrow, by our tests."], "caution": "Some of these results are doubtful; see the notes after them.", "structure": {"cell": {"a": 3.294, "b": 4.604, "c": 5.294}, "sites": [["In", "2a", 0, 0.2261, 0], ["O", "2a", 0, 0.0217, 0.3614], ["O", "2a", 0, 0.4842, 0.6377], ["H", "2a", 0, 0.3065, 0.5227]], "relaxed_in": "r²SCAN", "starting_structure": "a measured one from the Crystallography Open Database"}, "values": {"lines_allowed_by_symmetry": 21, "strongest_line_cm-1": 2648, "strongest_line_percent_of_area": 29, "strongest_line_efficiency_1e-9_per_cm_per_sr": 97, "total_efficiency_1e-9_per_cm_per_sr": 340, "lines": [{"frequency_cm-1": 106, "symmetry": "A2", "area_percent_of_strongest": "<1", "kinetic_energy_and_motion": "In 90%"}, {"frequency_cm-1": 153, "symmetry": "A1", "area_percent_of_strongest": 43, "kinetic_energy_and_motion": "In 85%"}, {"frequency_cm-1": 187, "symmetry": "B2", "area_percent_of_strongest": 3, "kinetic_energy_and_motion": "In 88%"}, {"frequency_cm-1": 270, "symmetry": "B2", "area_percent_of_strongest": 13, "kinetic_energy_and_motion": "O 73%, In 27%"}, {"frequency_cm-1": 276, "symmetry": "A1", "area_percent_of_strongest": 27, "kinetic_energy_and_motion": "O 80%, In 20%"}, {"frequency_cm-1": 283, "symmetry": "B1", "area_percent_of_strongest": 8, "kinetic_energy_and_motion": "O 87%; shifts OH groups"}, {"frequency_cm-1": 298, "symmetry": "A2", "area_percent_of_strongest": 20, "kinetic_energy_and_motion": "O 96%; shifts OH groups"}, {"frequency_cm-1": 335, "symmetry": "A1", "area_percent_of_strongest": 15, "kinetic_energy_and_motion": "O 92%; shifts OH groups"}, {"frequency_cm-1": 403, "symmetry": "B1", "area_percent_of_strongest": "<1", "kinetic_energy_and_motion": "O 87%; stretches In–O"}, {"frequency_cm-1": 421, "symmetry": "B2", "area_percent_of_strongest": 8, "kinetic_energy_and_motion": "O 93%; shifts OH groups"}, {"frequency_cm-1": 427, "symmetry": "A1", "area_percent_of_strongest": 27, "kinetic_energy_and_motion": "O 90%; shifts OH groups"}, {"frequency_cm-1": 445, "symmetry": "A2", "area_percent_of_strongest": 2, "kinetic_energy_and_motion": "O 90%; stretches In–O"}, {"frequency_cm-1": 482, "symmetry": "B2", "area_percent_of_strongest": 6, "kinetic_energy_and_motion": "O 92%; shifts OH groups"}, {"frequency_cm-1": 489, "symmetry": "A1", "area_percent_of_strongest": 7, "kinetic_energy_and_motion": "O 94%; stretches In–O"}, {"frequency_cm-1": 611, "symmetry": "B2", "area_percent_of_strongest": 1, "kinetic_energy_and_motion": "O 99%; stretches In–O"}, {"frequency_cm-1": 1110, "symmetry": "A2", "area_percent_of_strongest": 6, "kinetic_energy_and_motion": "H 96%; turns OH groups"}, {"frequency_cm-1": 1135, "symmetry": "B1", "area_percent_of_strongest": 1, "kinetic_energy_and_motion": "H 96%; turns OH groups"}, {"frequency_cm-1": 1258, "symmetry": "B2", "area_percent_of_strongest": 4, "kinetic_energy_and_motion": "H 96%; turns OH groups"}, {"frequency_cm-1": 1292, "symmetry": "A1", "area_percent_of_strongest": 10, "kinetic_energy_and_motion": "H 97%; turns OH groups"}, {"frequency_cm-1": 2648, "symmetry": "A1", "area_percent_of_strongest": 100, "kinetic_energy_and_motion": "H 93%; stretches O–H"}, {"frequency_cm-1": 2665, "symmetry": "B2", "area_percent_of_strongest": 44, "kinetic_energy_and_motion": "H 93%; stretches O–H"}], "optical_modes_by_where_symmetry_allows_them": {"Raman": "4A2", "Raman and infrared": "7A1 + 3B1 + 7B2"}, "mean_electronic_permittivity": 3.85}, "ground_state": {"method": "r²SCAN", "program": "dft", "energy_above_hull_meV_per_atom": 0, "magnetic_order": "none"}, "notes_on_the_results": {"notes": ["In the vibration at 2648 cm⁻¹, with the largest move of an atom taken as 0.1 Å, the first-order changes of length include +0.11 Å for O–H (1.02 Å long).", "With a least direct gap of only 2.55 eV in r²SCAN, the Raman strengths are rough, and in our test a gap of 1.2 eV gave ZnO the wrong strongest line. They grow fast as a gap narrows, so any error in the gap shows in them, and a laser of 2.33 eV that is near the real gap, or above it, gives other strengths, by resonance.", "Polar modes are given at their transverse frequencies, with only the Raman area that is scattered within about 15 cm⁻¹ of those. Their longitudinal and oblique waves scatter at other frequencies, up to 2818 cm⁻¹, and are left out of the lines, the total and the shares."]}, "run_times": {"this_property": ["r²SCAN DFPT Γ-point phonons, permittivity and Born charges with their ground state (8 atoms, 200 k-points, further k-points of its own for the field's response): 20 s on 16 vCPUs (AMD EPYC).", "r²SCAN DFPT Raman tensors and χ⁽²⁾ with their ground state (8 atoms, 175 k-points, 420-point k-mesh for the density and further k-points of its own for the field's response): 54 s on 16 vCPUs (AMD EPYC).", "Together these used 20 vCPU-minutes."]}}